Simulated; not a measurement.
{"formula": "Ba3Sr4Sn4", "space_group": "Immm", "property": "spin–orbit splittings at the band edges", "method": {"name": "r²SCAN with spin–orbit coupling", "program": "dft", "known_error": "In our tests on 11 semiconductors with no atom heavier than tellurium, r²SCAN's split-off energies were typically 5% under the measured ones (in Carrier and Wei, arXiv:cond-mat/0403409), while its gaps are usually too narrow, and its spin splittings have had only one test against measurement (Sakano et al., arXiv:1205.3005)."}, "notes": ["The bands, and so the gap, were made self-consistent with spin–orbit coupling, with no atom moved.", "The crystal has an inversion, which with time reversal keeps every level twofold, so no band's spins are split.", "Coordinates of k are in the reciprocal axes of the conventional cell."], "caution": "The crystal's structure or ground state is in some doubt; see the notes after the results.", "values": {"r²SCAN_gap_without_the_coupling_eV": 0.23, "r²SCAN_gap_with_the_coupling_eV": 0.22, "valence_top_at": "Γ", "conduction_bottom_at": "zone-boundary point k = (0, 0, 1)", "valence_spin_splitting_meV": 0, "valence_spin_splitting_coefficient_α_eV_Å": 0, "conduction_spin_splitting_meV": 0, "conduction_spin_splitting_coefficient_α_eV_Å": 0}, "structure": {"cell": {"a": 5.522, "b": 8.72, "c": 18.664}, "sites": [["Ba", "2a", 0, 0, 0], ["Ba", "4j", 0.5, 0, 0.3961], ["Sr", "8l", 0, 0.2856, 0.3262], ["Sn", "4h", 0, 0.1749, 0.5], ["Sn", "4i", 0, 0, 0.2065]], "relaxed_in": "r²SCAN", "starting_structure": "a calculated one from the Alexandria database"}, "ground_state": {"method": "r²SCAN", "program": "dft", "energy_above_hull_meV_per_atom": 47, "magnetic_order": "none"}, "notes_on_the_results": {"notes": ["Without the coupling, neither edge is a threefold level that lies clear of the other bands, so no split-off energy is given.", "The remaining notes are on the crystal's structure and ground state.", "In r²SCAN, a gap as narrow as this crystal's is often half the real one, or less."]}, "run_times": {"this_property": ["r²SCAN+SOC single point with band energies (11 atoms, 45 k-points, with a search for the band edges over many further k-points): 18 s on 16 vCPUs (AMD EPYC)."]}}